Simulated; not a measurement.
{"formula": "Am2OI3", "space_group": "C2/m", "property": "magnetic ground state among collinear orders", "method": {"name": "r²SCAN+rVV10", "program": "dft", "known_error": "On compounds of Ce, Yb and the actinides in our tests, it told rightly whether a magnet has a net moment or is an antiferromagnet in 29 of 41, and gave moments to 30 of 43 that have no magnetic order."}, "notes": ["The moments are spins alone, and a site's is that within a sphere whose radius is about 0.4 of its atom's shortest bond.", "A label such as Am1 counts that element's sites, in the structure's order.", "The values with spin–orbit coupling rest on a further run, with no atom moved and the spins started along c. All the others leave it out.", "The polarisation is averaged over about 0.1 eV.", "Nearly all the compounds of Am from which the hull is built are copies of like elements' compounds, so a missing competing phase is likelier than usual.", "A partly filled 5f shell has several states in r²SCAN, and a calculation can end in one that is up to 0.1 eV per atom above the lowest, with another gap and another ranking of the magnetic orders. In our tests, r²SCAN's volumes for metals with moments on americium ran from 4 to 15% too large. In our tests against measurement, r²SCAN bound trivalent americium too weakly, by about 0.8 eV for each Am atom, and tetravalent by 0.4. So it can make americium divalent where it really isn't.", "The moments on americium are the spins alone, without the orbital moment. In trivalent americium, the usual kind, the orbital moment cancels the spin, so americium may really have no moment.", "Without a U, r²SCAN+rVV10 can turn an insulating oxide or halide with moments into a metal.", "r²SCAN+rVV10 can give a metal moments that are too large, or that the real one lacks, and can choose the wrong order."], "caution": "Some of these results are doubtful; see the notes after them.", "values": {"magnetic_order": "ferromagnetic", "kind_of_order_is_decided_in_this_method": false, "net_moment_μB_per_formula_unit": 13.0, "magnetisation_T": 0.79, "site_moments_μB": {"Am1": 5.69, "Am2": 5.95, "O": -0.11, "I1": -0.05, "I2": -0.04, "I3": -0.04}, "spin_polarisation_at_fermi_level_percent": 100, "whole_band_gap_of_the_insulating_spin_eV": 2.38, "with_spin_orbit": {"sizes_of_spin_moments_μB": {"Am": {"from": 5.49, "to": 5.77}}, "net_spin_moment_μB_per_formula_unit": 12.7}, "without_it_on_the_same_k_points": {"sizes_of_spin_moments_μB": {"Am": {"from": 5.69, "to": 5.95}}, "net_spin_moment_μB_per_formula_unit": 13.0}, "list_of_orders": [{"order": "parallel spins", "energy_meV_per_magnetic_atom": 0}, {"order": "spins opposed in none of the Am1–Am1 pairs at 3.52 Å, none of the Am1–Am2 pairs at 3.95 Å, none of the Am2–Am2 pairs at 5.26 Å and all of the Am1–Am1 pairs at 6.21 Å", "energy_meV_per_magnetic_atom": 2.3}, {"order": "spins opposed in none of the Am1–Am1 pairs at 3.52 Å, none of the Am1–Am2 pairs at 3.95 Å, all of the Am2–Am2 pairs at 5.26 Å and none of the Am1–Am1 pairs at 6.21 Å", "energy_meV_per_magnetic_atom": 3.1}, {"order": "spins opposed in all of the Am1–Am1 pairs at 3.52 Å, none of the Am1–Am2 pairs at 3.95 Å, none of the Am2–Am2 pairs at 5.26 Å and all of the Am1–Am1 pairs at 6.21 Å", "energy_meV_per_magnetic_atom": 39}]}, "structure": {"cell": {"a": 18.337, "b": 4.15, "c": 11.73, "beta": 120.27}, "sites": [["Am", "4i", 0.0775, 0, 0.4534], ["Am", "4i", 0.3719, 0, 0.2204], ["O", "4i", 0.0679, 0, 0.6453], ["I", "4i", 0.1611, 0, 0.0113], ["I", "4i", 0.275, 0, 0.3806], ["I", "4i", 0.4506, 0, 0.7707]], "relaxed_in": "r²SCAN+rVV10", "starting_structure": "a guess, made by putting other elements into a known structure and scaling its cell"}, "ground_state": {"method": "r²SCAN+rVV10", "program": "dft", "energy_above_hull_meV_per_atom": 86}, "notes_on_the_results": {"notes": ["By their coarse meshes of k-points, the list's energies can be several meV off.", "The magnetic order is undecided, since the lowest states are too close to rank with confidence. One of them has opposed spins and no net moment, and the values are for another.", "This is the lowest state found from 28 collinear starts. The list's distances and energies, per Am, are from rougher runs with fewer k-points, on the structure relaxed from parallel spins. With the full k-points, and relaxed only where that promised a gain, the best other state lies 2.3 meV per Am higher. The list leaves out further states, from +3.8 up.", "It is a half-metal, with its gap in the minority spin. DFT can miss strong correlation in the 5f bands of americium, so the real states at the Fermi level may be quite different."]}}